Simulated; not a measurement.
{"formula": "La3CoIn3Ge2", "space_group": "P-62m", "property": "magnetic moments under pressure", "method": {"name": "r²SCAN, from cells of slightly less and more volume with the shape and atoms relaxed, at 0 K", "program": "dft", "known_error": "In our tests of r²SCAN on three strongly magnetic metals, the net moment's fall with pressure was within 12% of the measured one in two of them, but three times too small in YFe₂, and in 29 crystals whose d ln m/d ln V was 1 or more, another meta-GGA found no magnetic order in half, and typically differed by a factor of two in the rest."}, "notes": ["The remaining notes are on the crystal's structure and ground state.", "r²SCAN puts the magnetic metals Cr, Fe and Co too low in energy beside many of their compounds, so one that has been made can seem unstable, most of all where that element is among its competing phases.", "r²SCAN can give a metal moments that are too large, or that the real one lacks, and can choose the wrong order."], "structure": {"cell": {"a": 7.553, "c": 4.447}, "sites": [["La", "3f", 0.3998, 0, 0], ["Co", "1a", 0, 0, 0], ["In", "3g", 0.7654, 0, 0.5], ["Ge", "2d", "1/3", "2/3", 0.5]], "relaxed_in": "r²SCAN", "starting_structure": "a calculated one from the Alexandria database"}, "values": {"log_moment_slope_with_log_volume": 1.77, "hydrostatic_bulk_modulus_GPa": 68.6}, "ground_state": {"method": "r²SCAN", "program": "dft", "energy_above_hull_meV_per_atom": 27, "magnetic_order": "antiferromagnetic"}, "notes_on_the_results": {"notes": ["With 2% less and more volume (steps of 0.02 in ln V), and the shape and atoms relaxed, in the same magnetic order, the pressure changes by +1.43 and −1.31 GPa, which is a bulk modulus of 68.6 GPa. Each 1% of volume changes a by 0.37% and c by 0.26%.", "The integral of the spin density's size, which is 0.23 μB per atom, changes by −3.71% when squeezed and by +3.38% when stretched, so d ln m/d ln V is 1.77."]}, "run_times": {"this_property": ["r²SCAN relaxation in a fixed cell, 5 runs (18 atoms, 294 k-points, spin-polarised): from 37 s (1 step) to 62 s (3 steps) on 16 vCPUs (AMD EPYC), summing to 4.0 min."]}}